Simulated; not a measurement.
{"formula": "Ca2SnO4", "space_group": "Pbam", "property": "Seebeck coefficient against doping and temperature", "of": {"carriers": "electrons"}, "method": {"name": "Boltzmann equation at a constant relaxation time, on HSE06's bands with spin–orbit coupling, as our own script fitted them to its levels and r²SCAN's", "program": "The DFT code and BoltzTraP2 26.3.1", "known_error": "In our only tests with gaps over 1 eV in r²SCAN, on three oxides and TiCoSb, whose gaps reach 2.2 eV, it fell short of all 14 measured coefficients, typically by a third."}, "notes": ["BoltzTraP2 interpolated the bands from 264 k-points that symmetry leaves distinct, and misses further points near the edges by about 2 meV.", "Each mass is that of one parabolic band with as many electrons and the same conductivity or Seebeck coefficient.", "The values without an axis are for grains of all orientations side by side.", "While one sign of carrier conducts, the coefficient depends on how the relaxation time changes with energy, and not on its length. The second set of values has scattering in proportion to the density of states, which in doped crystals missed measurements by more, nearly always falling short, and sometimes had the wrong sign.", "The highest power factor is sought among the dopings of 10¹⁷ to 10²¹ per cm³ that give the coefficient the carriers' own sign, and leave the Fermi level within 0.5 eV of the gap.", "Doping only moves the Fermi level in the static crystal's bands, which is crude at 10²¹ per cm³. Phonon drag and polarons are left out, and whether the crystal can be so doped or so heated isn't calculated.", "The remaining notes are on the crystal's structure and ground state.", "The gap in r²SCAN is typically 20 to 30% too narrow, by our tests."], "caution": "Some of these results are doubtful; see the notes after them.", "values": {"net_doping_per_cm3": [1e+18, 1e+19, 1e+20, 1e+21], "seebeck_coefficient_microvolt_per_K": {"300 K": [-371, -183, -54, null], "600 K": [-461, -267, -102, null], "900 K": [-515, -319, -142, null]}, "seebeck_coefficient_with_scattering_by_density_of_states_microvolt_per_K": {"300 K": [-322, -142, -33, null], "600 K": [-412, -220, -68, null], "900 K": [-464, -270, -100, null]}, "seebeck_coefficient_by_axis_microvolt_per_K": {"a": {"300 K": [-371, -183, -54, null], "600 K": [-461, -266, -102, null], "900 K": [-515, -318, -141, null]}, "b": {"300 K": [-370, -183, -53, null], "600 K": [-460, -266, -101, null], "900 K": [-514, -318, -140, null]}, "c": {"300 K": [-371, -184, -55, null], "600 K": [-462, -268, -104, null], "900 K": [-517, -321, -143, null]}}, "conductivity_over_relaxation_time_1e18_per_ohm_m_s": {"300 K": [0.073, 0.72, 6.8, null], "600 K": [0.071, 0.7, 6.7, null], "900 K": [0.069, 0.68, 6.6, null]}, "conductivity_over_relaxation_time_by_axis_1e18_per_ohm_m_s": {"a": {"300 K": [0.067, 0.66, 6.2, null], "600 K": [0.065, 0.64, 6.1, null], "900 K": [0.063, 0.63, 6.0, null]}, "b": {"300 K": [0.063, 0.62, 5.8, null], "600 K": [0.06, 0.6, 5.7, null], "900 K": [0.058, 0.58, 5.5, null]}, "c": {"300 K": [0.088, 0.88, 8.4, null], "600 K": [0.086, 0.86, 8.3, null], "900 K": [0.084, 0.84, 8.2, null]}}, "fermi_level_above_the_conduction_band_bottom_eV": {"300 K": [-0.04, 0.03, 0.19, null], "600 K": [-0.15, -0.02, 0.18, null], "900 K": [-0.27, -0.08, 0.16, null]}, "conductivity_mass_in_electron_masses": {"300 K": [0.39, 0.39, 0.41, null], "600 K": [0.4, 0.4, 0.42, null], "900 K": [0.41, 0.41, 0.43, null]}, "seebeck_mass_in_electron_masses": {"300 K": [0.38, 0.39, 0.39, null], "600 K": [0.39, 0.39, 0.4, null], "900 K": [0.39, 0.4, 0.4, null]}, "highest_power_factor_over_relaxation_time_1e10_W_per_m_K2_s": {"300 K": 2.6, "600 K": 7.2, "900 K": 13}, "doping_at_that_power_factor_per_cm3": {"300 K": 2e+19, "600 K": 6e+19, "900 K": 1e+20}, "seebeck_coefficient_at_that_power_factor_microvolt_per_K": {"300 K": -130, "600 K": -132, "900 K": -132}, "gap_of_these_bands_eV": 4.5}, "structure": {"cell": {"a": 5.745, "b": 9.714, "c": 3.266}, "sites": [["Ca", "4g", 0.0703, 0.3183, 0], ["Sn", "2b", 0, 0, 0.5], ["O", "4g", 0.2274, 0.0484, 0], ["O", "4h", 0.1356, 0.8072, 0.5]], "relaxed_in": "r²SCAN", "starting_structure": "a measured one from the Crystallography Open Database"}, "ground_state": {"method": "r²SCAN", "program": "dft", "energy_above_hull_meV_per_atom": 0, "magnetic_order": "none"}, "notes_on_the_results": {"notes": ["The bands are r²SCAN's, corrected by a fit to HSE06's own levels at 54 k-points. Near the edges the fit misses a point that is left out of it by about 13 meV, on average.", "The bands have a gap of 4.50 eV, against a gap of 3.53 eV in r²SCAN with spin–orbit coupling.", "Within 0.3 eV of their bottom, the conduction bands have minima at Γ (one valley). Near the valence band's top the fit misses one of HSE06's own levels by 37 meV.", "A null Seebeck coefficient at one doping is where the Fermi level would lie over 0.5 eV beyond the gap, which wasn't calculated."]}, "run_times": {"this_property": ["r²SCAN+SOC single point with band energies, 7 runs (14 atoms, 60 k-points): from 20 s (bands at 12 k-points) to 73 s (bands at 78 k-points) on 16 vCPUs, summing to 4.1 min.", "Gaussian-process model of a hybrid's correction to the bands, 4 runs: 2 to 4 s each on 4 vCPUs (AMD EPYC), summing to 11 s.", "HSE06+SOC single point with band energies, 3 runs (14 atoms, 30 k-points, light settings): from 8.1 min to 9.5 min (both of those: bands at 12 k-points) on 16 vCPUs, summing to 27 min.", "BoltzTraP2, band interpolation and Boltzmann transport (14 atoms, 16 bands, 264 irreducible k-points): 8 s on 4 vCPUs (AMD EPYC).", "BoltzTraP2, band interpolation and search for valleys (14 atoms, 16 bands, 264 irreducible k-points): 4 s on 4 vCPUs (AMD EPYC).", "Together these used 8.2 vCPU-hours."]}}